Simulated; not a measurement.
{"material": "amorphous Y₀.₆Er₀.₄O₁.₅ on 4H-SiC", "family": "amorphous insulators on GaN and silicon carbide", "design": {"channel": "4H-SiC", "host": "Y", "guest": "Er", "share": 0.4, "nitrogen": 0}, "what": "one periodic stack of amorphous Y₀.₆Er₀.₄O₁.₅ and 4H-SiC(0001), with two interfaces", "formula": "Er15Y23C120H24O69Si120", "method": "Quenched from the melt with the learned potential PET-MAD, and partly relaxed in r²SCAN (our DFT code) with the channel's inner planes held. The barriers use this stack's line-up, HSE06 edges for the channel, and dielectric-dependent PBE0 edges for the vibrating glass. The channel is two mirrored halves, whose backs are capped with hydrogen and face each other across a gap.", "check_against_measurements": {"summary": "Barriers for holes were compared with 18 photoemission values from three groups, mostly of simple oxides on GaN. A change of insulator within one group's values was 0.63 eV off, against 1.03 eV for predicting no change, but among the metal oxides alone it was hardly better than predicting no change. Barriers for electrons failed the same check (1.6 eV off, no better than no change), and oxynitrides, the interface's own dipole and the other properties are unchecked.", "properties": {"barrier for holes": {"bar": "missed, with an error in a change of 0.63 eV, where 0.5 was allowed and predicting no change gives 1.03", "least_change_taken_as_resolved": "0.65 eV"}}, "failed": {"barrier for electrons": "an error in a change of 1.63 eV, against a bar of 0.50 and 1.60 for predicting no change"}}, "known_limit": "Against 12 measured cases on GaN and SiC, ten of this method's conduction edges were within about 0.8 eV, as often high as low. MgO's was about 3 eV too low, and that of an oxide of Al and Ti 1.5 eV too high. So a change in the barrier for electrons between insulators was no better than predicting none. Where our DFT code holds a lanthanide's 4f shell in the core, it uses pslibrary's PAW files with an added f projector. That projector was set by agreement with VASP, so a repeat in VASP isn't wholly independent.", "caveats": ["The learned potential treated Er as Y. DFT has Er with its 4f shell in the core, so the edges leave out any 4f levels.", "By our own rule, a cell is partly crystallised if its cations' strongest Bragg peak is over half a perfect crystal's. Glassy ones have 0.15 to 0.4 of it, and some lie between.", "The hybrid's gaps of these glasses can miss those of real films by about 2 eV either way. Silica's is 9.9 eV against a measured 8.9 (Afanas'ev and Stesmans, 2000), and MgO's barriers on GaN are 2.3 eV for holes and 0.1 for electrons, against a measured 1.2 and 2.8 (Supardan and colleagues, 2019)."], "quench_ps": 13.8, "partly_crystallised": false, "strongest_bragg_peak_of_the_cations": 0.272, "barriers_ev": {"electrons": -0.296, "holes": 2.766}, "r2scan_gap_at_one_k_point_ev": 1.57, "largest_force_left_ev_angstrom": 0.523, "structure_from_learned_potential": {"lattice_angstrom": [[9.228, 5.328, 0.0], [-9.228, 5.328, 0.0], [0.0, 0.0, 47.348]], "sites_fractional": [["Si", 0.0002, 0.5028, 0.5792], ["Si", 0.173, 0.8408, 0.5781], ["Si", 0.9999, 0.9956, 0.5784], ["Si", 0.1684, 0.333, 0.5804], ["Si", 0.3356, 0.6695, 0.5802], ["Si", 0.3358, 0.1719, 0.5787], ["Si", 0.503, 0.5029, 0.5807], ["Si", 0.6721, 0.8338, 0.5787], ["Si", 0.5004, 0.0078, 0.5782], ["Si", 0.6687, 0.3366, 0.579], ["Si", 0.8324, 0.6654, 0.5775], ["Si", 0.8313, 0.1647, 0.5797], ["C", 0.1697, 0.6697, 0.5662], ["C", 0.3354, 0.0057, 0.5646], ["C", 0.1666, 0.1675, 0.5659], ["C", 0.3345, 0.5014, 0.5671], ["C", 0.5027, 0.837, 0.5669], ["C", 0.5018, 0.3376, 0.5658], ["C", 0.6663, 0.6666, 0.5652], ["C", 0.8349, 0.0007, 0.5654], ["C", 0.6687, 0.1692, 0.5654], ["C", 0.8353, 0.501, 0.5649], ["C", 0.0018, 0.8315, 0.5649], ["C", 0.0011, 0.3341, 0.5671], ["Si", 0.1671, 0.667, 0.526], ["Si", 0.3337, 0.0012, 0.5252], ["Si", 0.1666, 0.1671, 0.5259], ["Si", 0.3334, 0.5, 0.5264], ["Si", 0.5004, 0.8339, 0.5262], ["Si", 0.5003, 0.3344, 0.5259], ["Si", 0.6661, 0.6662, 0.5256], ["Si", 0.8334, 0.0002, 0.5257], ["Si", 0.6671, 0.1671, 0.5257], ["Si", 0.8337, 0.5, 0.5255], ["Si", 0.0003, 0.8329, 0.5254], ["Si", 0.0001, 0.3333, 0.5263], ["C", 0.1667, 0.5, 0.5124], ["C", 0.3333, 0.8333, 0.5124], ["C", 0.1667, 1.0, 0.5124], ["C", 0.3333, 0.3333, 0.5124], ["C", 0.5, 0.6667, 0.5124], ["C", 0.5, 0.1667, 0.5124], ["C", 0.6667, 0.5, 0.5124], ["C", 0.8333, 0.8333, 0.5124], ["C", 0.6667, 1.0, 0.5124], ["C", 0.8333, 0.3333, 0.5124], ["C", 0.0, 0.6667, 0.5124], ["C", 0.0, 0.1667, 0.5124], ["Si", 0.1667, 0.5, 0.4724], ["Si", 0.3333, 0.8333, 0.4724], ["Si", 0.1667, 1.0, 0.4724], ["Si", 0.3333, 0.3333, 0.4724], ["Si", 0.5, 0.6667, 0.4724], ["Si", 0.5, 0.1667, 0.4724], ["Si", 0.6667, 0.5, 0.4724], ["Si", 0.8333, 0.8333, 0.4724], ["Si", 0.6667, 1.0, 0.4724], ["Si", 0.8333, 0.3333, 0.4724], ["Si", 0.0, 0.6667, 0.4724], ["Si", 0.0, 0.1667, 0.4724], ["C", 0.1667, 0.6667, 0.4591], ["C", 0.3333, 0.0, 0.4591], ["C", 0.1667, 0.1667, 0.4591], ["C", 0.3333, 0.5, 0.4591], ["C", 0.5, 0.8333, 0.4591], ["C", 0.5, 0.3333, 0.4591], ["C", 0.6667, 0.6667, 0.4591], ["C", 0.8333, 0.0, 0.4591], ["C", 0.6667, 0.1667, 0.4591], ["C", 0.8333, 0.5, 0.4591], ["C", 0.0, 0.8333, 0.4591], ["C", 0.0, 0.3333, 0.4591], ["Si", 0.1667, 0.6667, 0.4192], ["Si", 0.3333, 0.0, 0.4192], ["Si", 0.1667, 0.1667, 0.4192], ["Si", 0.3333, 0.5, 0.4192], ["Si", 0.5, 0.8333, 0.4192], ["Si", 0.5, 0.3333, 0.4192], ["Si", 0.6667, 0.6667, 0.4192], ["Si", 0.8333, 0.0, 0.4192], ["Si", 0.6667, 0.1667, 0.4192], ["Si", 0.8333, 0.5, 0.4192], ["Si", 0.0, 0.8333, 0.4192], ["Si", 0.0, 0.3333, 0.4192], ["C", 1.0, 0.5, 0.4061], ["C", 0.1667, 0.8333, 0.4061], ["C", 0.0, 0.0, 0.4061], ["C", 0.1667, 0.3333, 0.4061], ["C", 0.3333, 0.6667, 0.4061], ["C", 0.3333, 0.1667, 0.4061], ["C", 0.5, 0.5, 0.4061], ["C", 0.6667, 0.8333, 0.4061], ["C", 0.5, 1.0, 0.4061], ["C", 0.6667, 0.3333, 0.4061], ["C", 0.8333, 0.6667, 0.4061], ["C", 0.8333, 0.1667, 0.4061], ["Si", 1.0, 0.5, 0.3661], ["Si", 0.1667, 0.8333, 0.3661], ["Si", 0.0, 0.0, 0.3661], ["Si", 0.1667, 0.3333, 0.3661], ["Si", 0.3333, 0.6667, 0.3661], ["Si", 0.3333, 0.1667, 0.3661], ["Si", 0.5, 0.5, 0.3661], ["Si", 0.6667, 0.8333, 0.3661], ["Si", 0.5, 1.0, 0.3661], ["Si", 0.6667, 0.3333, 0.3661], ["Si", 0.8333, 0.6667, 0.3661], ["Si", 0.8333, 0.1667, 0.3661], ["C", 0.1667, 0.6667, 0.3528], ["C", 0.3333, 0.0, 0.3528], ["C", 0.1667, 0.1667, 0.3528], ["C", 0.3333, 0.5, 0.3528], ["C", 0.5, 0.8333, 0.3528], ["C", 0.5, 0.3333, 0.3528], ["C", 0.6667, 0.6667, 0.3528], ["C", 0.8333, 0.0, 0.3528], ["C", 0.6667, 0.1667, 0.3528], ["C", 0.8333, 0.5, 0.3528], ["C", 0.0, 0.8333, 0.3528], ["C", 0.0, 0.3333, 0.3528], ["H", 0.1667, 0.6667, 0.3302], ["H", 0.3333, 0.0, 0.3302], ["H", 0.1667, 0.1667, 0.3302], ["H", 0.3333, 0.5, 0.3302], ["H", 0.5, 0.8333, 0.3302], ["H", 0.5, 0.3333, 0.3302], ["H", 0.6667, 0.6667, 0.3302], ["H", 0.8333, 0.0, 0.3302], ["H", 0.6667, 0.1667, 0.3302], ["H", 0.8333, 0.5, 0.3302], ["H", 0.0, 0.8333, 0.3302], ["H", 0.0, 0.3333, 0.3302], ["Si", 0.9998, 0.5065, 0.0001], ["Si", 0.175, 0.8374, 0.0001], ["Si", 0.0022, 0.0035, 0.998], ["Si", 0.1663, 0.3448, 0.9994], ["Si", 0.3423, 0.6758, 0.9995], ["Si", 0.3275, 0.1689, 0.9988], ["Si", 0.4977, 0.497, 0.999], ["Si", 0.6694, 0.8444, 0.9978], ["Si", 0.5055, 0.0166, 0.0005], ["Si", 0.6766, 0.3452, 0.0011], ["Si", 0.8364, 0.676, 0.0], ["Si", 0.8383, 0.1747, 0.9994], ["C", 0.1718, 0.6697, 0.0131], ["C", 0.335, 0.0077, 0.0135], ["C", 0.1652, 0.1736, 0.012], ["C", 0.3369, 0.506, 0.0129], ["C", 0.505, 0.8452, 0.0124], ["C", 0.5001, 0.3331, 0.0125], ["C", 0.6642, 0.6717, 0.0115], ["C", 0.8363, 0.0044, 0.0122], ["C", 0.6737, 0.1763, 0.0138], ["C", 0.8376, 0.5106, 0.0144], ["C", 0.0062, 0.8402, 0.0127], ["C", 0.0007, 0.3403, 0.0135], ["Si", 0.1675, 0.6668, 0.053], ["Si", 0.3335, 0.0016, 0.0532], ["Si", 0.1662, 0.1676, 0.0525], ["Si", 0.3339, 0.501, 0.0529], ["Si", 0.5012, 0.8354, 0.0527], ["Si", 0.4995, 0.3329, 0.0528], ["Si", 0.6658, 0.6677, 0.0523], ["Si", 0.8338, 0.0002, 0.0525], ["Si", 0.6681, 0.1682, 0.0533], ["Si", 0.8342, 0.5019, 0.0536], ["Si", 0.0012, 0.8347, 0.0527], ["Si", 1.0, 0.3344, 0.0531], ["C", 0.1667, 0.5, 0.0664], ["C", 0.3333, 0.8333, 0.0664], ["C", 0.1667, 1.0, 0.0664], ["C", 0.3333, 0.3333, 0.0664], ["C", 0.5, 0.6667, 0.0664], ["C", 0.5, 0.1667, 0.0664], ["C", 0.6667, 0.5, 0.0664], ["C", 0.8333, 0.8333, 0.0664], ["C", 0.6667, 1.0, 0.0664], ["C", 0.8333, 0.3333, 0.0664], ["C", 0.0, 0.6667, 0.0664], ["C", 0.0, 0.1667, 0.0664], ["Si", 0.1667, 0.5, 0.1064], ["Si", 0.3333, 0.8333, 0.1064], ["Si", 0.1667, 1.0, 0.1064], ["Si", 0.3333, 0.3333, 0.1064], ["Si", 0.5, 0.6667, 0.1064], ["Si", 0.5, 0.1667, 0.1064], ["Si", 0.6667, 0.5, 0.1064], ["Si", 0.8333, 0.8333, 0.1064], ["Si", 0.6667, 1.0, 0.1064], ["Si", 0.8333, 0.3333, 0.1064], ["Si", 0.0, 0.6667, 0.1064], ["Si", 0.0, 0.1667, 0.1064], ["C", 0.1667, 0.6667, 0.1197], ["C", 0.3333, 0.0, 0.1197], ["C", 0.1667, 0.1667, 0.1197], ["C", 0.3333, 0.5, 0.1197], ["C", 0.5, 0.8333, 0.1197], ["C", 0.5, 0.3333, 0.1197], ["C", 0.6667, 0.6667, 0.1197], ["C", 0.8333, 0.0, 0.1197], ["C", 0.6667, 0.1667, 0.1197], ["C", 0.8333, 0.5, 0.1197], ["C", 0.0, 0.8333, 0.1197], ["C", 0.0, 0.3333, 0.1197], ["Si", 0.1667, 0.6667, 0.1595], ["Si", 0.3333, 0.0, 0.1595], ["Si", 0.1667, 0.1667, 0.1595], ["Si", 0.3333, 0.5, 0.1595], ["Si", 0.5, 0.8333, 0.1595], ["Si", 0.5, 0.3333, 0.1595], ["Si", 0.6667, 0.6667, 0.1595], ["Si", 0.8333, 0.0, 0.1595], ["Si", 0.6667, 0.1667, 0.1595], ["Si", 0.8333, 0.5, 0.1595], ["Si", 0.0, 0.8333, 0.1595], ["Si", 0.0, 0.3333, 0.1595], ["C", 1.0, 0.5, 0.1727], ["C", 0.1667, 0.8333, 0.1727], ["C", 0.0, 0.0, 0.1727], ["C", 0.1667, 0.3333, 0.1727], ["C", 0.3333, 0.6667, 0.1727], ["C", 0.3333, 0.1667, 0.1727], ["C", 0.5, 0.5, 0.1727], ["C", 0.6667, 0.8333, 0.1727], ["C", 0.5, 1.0, 0.1727], ["C", 0.6667, 0.3333, 0.1727], ["C", 0.8333, 0.6667, 0.1727], ["C", 0.8333, 0.1667, 0.1727], ["Si", 1.0, 0.5, 0.2127], ["Si", 0.1667, 0.8333, 0.2127], ["Si", 0.0, 0.0, 0.2127], ["Si", 0.1667, 0.3333, 0.2127], ["Si", 0.3333, 0.6667, 0.2127], ["Si", 0.3333, 0.1667, 0.2127], ["Si", 0.5, 0.5, 0.2127], ["Si", 0.6667, 0.8333, 0.2127], ["Si", 0.5, 1.0, 0.2127], ["Si", 0.6667, 0.3333, 0.2127], ["Si", 0.8333, 0.6667, 0.2127], ["Si", 0.8333, 0.1667, 0.2127], ["C", 0.1667, 0.6667, 0.226], ["C", 0.3333, 0.0, 0.226], ["C", 0.1667, 0.1667, 0.226], ["C", 0.3333, 0.5, 0.226], ["C", 0.5, 0.8333, 0.226], ["C", 0.5, 0.3333, 0.226], ["C", 0.6667, 0.6667, 0.226], ["C", 0.8333, 0.0, 0.226], ["C", 0.6667, 0.1667, 0.226], ["C", 0.8333, 0.5, 0.226], ["C", 0.0, 0.8333, 0.226], ["C", 0.0, 0.3333, 0.226], ["H", 0.1667, 0.6667, 0.2486], ["H", 0.3333, 0.0, 0.2486], ["H", 0.1667, 0.1667, 0.2486], ["H", 0.3333, 0.5, 0.2486], ["H", 0.5, 0.8333, 0.2486], ["H", 0.5, 0.3333, 0.2486], ["H", 0.6667, 0.6667, 0.2486], ["H", 0.8333, 0.0, 0.2486], ["H", 0.6667, 0.1667, 0.2486], ["H", 0.8333, 0.5, 0.2486], ["H", 0.0, 0.8333, 0.2486], ["H", 0.0, 0.3333, 0.2486], ["O", 0.6693, 0.3608, 0.9062], ["Er", 0.2402, 0.3022, 0.9302], ["O", 0.1027, 0.1492, 0.7348], ["Er", 0.7725, 0.4378, 0.8234], ["O", 0.911, 0.7559, 0.673], ["O", 0.4826, 0.4709, 0.9643], ["O", 0.147, 0.6724, 0.6675], ["Er", 0.6021, 0.3697, 0.7029], ["O", 0.9153, 0.7917, 0.7865], ["O", 0.6354, 0.4868, 0.7929], ["Y", 0.3738, 0.3426, 0.6486], ["O", 0.5369, 0.615, 0.8462], ["O", 0.972, 0.3148, 0.6621], ["O", 0.6693, 0.859, 0.9618], ["O", 0.9922, 0.5111, 0.9657], ["O", 0.179, 0.0988, 0.6654], ["O", 0.3972, 0.0467, 0.9106], ["Y", 0.3284, 0.2848, 0.7503], ["O", 0.5076, 0.5087, 0.6157], ["Y", 0.884, 0.3674, 0.7576], ["Er", 0.3404, 0.0385, 0.645], ["Er", 0.1136, 0.1008, 0.861], ["O", 0.9928, 0.9788, 0.6122], ["O", 0.049, 0.464, 0.7274], ["O", 0.675, 0.3412, 0.6126], ["Y", 0.0357, 0.2796, 0.704], ["O", 0.8357, 0.686, 0.9661], ["Y", 0.8267, 0.8063, 0.8286], ["Y", 0.7323, 0.6394, 0.7576], ["O", 0.1551, 0.4211, 0.9064], ["Er", 0.5316, 0.8672, 0.6369], ["Er", 0.171, 0.5832, 0.9365], ["O", 0.8249, 0.1541, 0.6143], ["O", 0.98, 0.518, 0.7965], ["O", 0.8263, 0.6212, 0.8472], ["Y", 0.4486, 0.4205, 0.8207], ["Er", 0.1321, 0.4186, 0.8108], ["O", 0.4931, 0.2353, 0.6656], ["O", 0.2204, 0.3312, 0.8445], ["O", 0.8448, 0.1756, 0.9652], ["O", 0.4369, 0.1692, 0.7357], ["O", 0.6767, 0.8258, 0.6137], ["Y", 0.6841, 0.9671, 0.7032], ["O", 0.0622, 0.6997, 0.918], ["O", 0.8245, 0.1567, 0.7342], ["O", 0.6956, 0.3648, 0.9669], ["Y", 0.1619, 0.5044, 0.6443], ["O", 0.0039, 0.5144, 0.614], ["O", 0.1306, 0.837, 0.7219], ["Y", 0.5563, 0.6494, 0.9359], ["Y", 0.742, 0.2671, 0.6476], ["O", 0.3127, 0.8562, 0.7853], ["Er", 0.0284, 0.953, 0.7003], ["O", 0.5133, 0.0491, 0.9665], ["O", 0.801, 0.445, 0.6783], ["O", 0.7987, 0.5007, 0.7366], ["Y", 0.6383, 0.5175, 0.8793], ["Y", 0.6035, 0.1659, 0.8763], ["Y", 0.9904, 0.1273, 0.6409], ["O", 0.2659, 0.63, 0.8321], ["Er", 0.7855, 0.0993, 0.8282], ["O", 0.0859, 0.9187, 0.8352], ["Y", 0.4773, 0.9113, 0.9305], ["O", 0.5048, 0.4898, 0.7334], ["O", 0.4918, 0.0172, 0.6128], ["O", 0.6775, 0.0477, 0.9085], ["O", 0.3107, 0.1649, 0.9632], ["Y", 0.888, 0.0276, 0.7632], ["Y", 0.8439, 0.5494, 0.9353], ["O", 0.0951, 0.0908, 0.9077], ["O", 0.0031, 0.0003, 0.963], ["O", 0.8004, 0.2844, 0.8489], ["O", 0.6047, 0.0454, 0.6679], ["Er", 0.9909, 0.6102, 0.7033], ["O", 0.4638, 0.8233, 0.7229], ["O", 0.4044, 0.7048, 0.9093], ["O", 0.7931, 0.8524, 0.7325], ["O", 0.1874, 0.859, 0.6128], ["O", 0.9293, 0.2263, 0.7913], ["O", 0.5513, 0.3254, 0.8473], ["O", 0.4314, 0.4498, 0.9037], ["Y", 0.0097, 0.7044, 0.6372], ["O", 0.3384, 0.1797, 0.6132], ["O", 0.547, 0.5061, 0.6765], ["O", 0.3632, 0.6869, 0.9648], ["Er", 0.3233, 0.5457, 0.8748], ["O", 0.2896, 0.3891, 0.7863], ["Y", 0.0976, 0.769, 0.8058], ["Y", 0.4603, 0.8147, 0.814], ["Er", 0.132, 0.9216, 0.9328], ["O", 0.9041, 0.0527, 0.6837], ["O", 0.2594, 0.4355, 0.6803], ["Er", 0.8518, 0.0431, 0.9348], ["O", 0.5901, 0.7742, 0.6725], ["O", 0.8929, 0.0114, 0.8516], ["O", 0.1653, 0.3677, 0.9652], ["O", 0.3395, 0.6748, 0.6153], ["O", 0.2002, 0.8399, 0.9662], ["O", 0.7061, 0.8997, 0.7993], ["O", 0.8246, 0.6602, 0.6119], ["Er", 0.3453, 0.9257, 0.74], ["Y", 0.6937, 0.671, 0.6471], ["O", 0.7383, 0.672, 0.9125], ["Y", 0.5162, 0.2318, 0.9412], ["Y", 0.4455, 0.6109, 0.7032], ["O", 0.5554, 0.9948, 0.8409], ["O", 0.1721, 0.3294, 0.616]]}, "structure_after_r2scan": {"lattice_angstrom": [[9.228, 5.328, 0.0], [-9.228, 5.328, 0.0], [0.0, 0.0, 47.348]], "sites_fractional": [["Si", 0.9975, 0.4971, 0.579], ["Si", 0.1694, 0.8341, 0.578], ["Si", 0.9994, 0.9917, 0.5778], ["Si", 0.1647, 0.3258, 0.5804], ["Si", 0.3301, 0.6619, 0.5805], ["Si", 0.3331, 0.1661, 0.5783], ["Si", 0.4999, 0.4977, 0.5805], ["Si", 0.671, 0.8305, 0.5792], ["Si", 0.4989, 0.0028, 0.5787], ["Si", 0.6665, 0.3325, 0.5795], ["Si", 0.8306, 0.6619, 0.5777], ["Si", 0.8295, 0.1606, 0.5793], ["C", 0.1667, 0.6645, 0.5661], ["C", 0.3335, 0.0003, 0.565], ["C", 0.1653, 0.1632, 0.5656], ["C", 0.3314, 0.496, 0.5674], ["C", 0.5, 0.8316, 0.5677], ["C", 0.4998, 0.3331, 0.566], ["C", 0.6644, 0.6632, 0.5657], ["C", 0.8334, 0.9969, 0.5655], ["C", 0.6663, 0.1653, 0.5657], ["C", 0.8328, 0.4971, 0.5652], ["C", 0.9999, 0.8273, 0.5648], ["C", 0.9992, 0.3297, 0.567], ["Si", 0.1666, 0.6661, 0.5259], ["Si", 0.3334, 0.0003, 0.5254], ["Si", 0.1665, 0.1665, 0.5257], ["Si", 0.3328, 0.499, 0.5264], ["Si", 0.5, 0.833, 0.5264], ["Si", 0.5001, 0.3337, 0.526], ["Si", 0.6658, 0.6658, 0.5257], ["Si", 0.833, 0.9994, 0.5257], ["Si", 0.6666, 0.1665, 0.5258], ["Si", 0.8333, 0.4993, 0.5256], ["Si", 0.0, 0.832, 0.5253], ["Si", 0.9999, 0.3325, 0.5263], ["C", 0.1667, 0.5, 0.5124], ["C", 0.3333, 0.8333, 0.5124], ["C", 0.1667, 1.0, 0.5124], ["C", 0.3333, 0.3333, 0.5124], ["C", 0.5, 0.6667, 0.5124], ["C", 0.5, 0.1667, 0.5124], ["C", 0.6667, 0.5, 0.5124], ["C", 0.8333, 0.8333, 0.5124], ["C", 0.6667, 1.0, 0.5124], ["C", 0.8333, 0.3333, 0.5124], ["C", 0.0, 0.6667, 0.5124], ["C", 0.0, 0.1667, 0.5124], ["Si", 0.1667, 0.5, 0.4724], ["Si", 0.3333, 0.8333, 0.4724], ["Si", 0.1667, 1.0, 0.4724], ["Si", 0.3333, 0.3333, 0.4724], ["Si", 0.5, 0.6667, 0.4724], ["Si", 0.5, 0.1667, 0.4724], ["Si", 0.6667, 0.5, 0.4724], ["Si", 0.8333, 0.8333, 0.4724], ["Si", 0.6667, 1.0, 0.4724], ["Si", 0.8333, 0.3333, 0.4724], ["Si", 0.0, 0.6667, 0.4724], ["Si", 0.0, 0.1667, 0.4724], ["C", 0.1667, 0.6667, 0.4591], ["C", 0.3333, 0.0, 0.4591], ["C", 0.1667, 0.1667, 0.4591], ["C", 0.3333, 0.5, 0.4591], ["C", 0.5, 0.8333, 0.4591], ["C", 0.5, 0.3333, 0.4591], ["C", 0.6667, 0.6667, 0.4591], ["C", 0.8333, 0.0, 0.4591], ["C", 0.6667, 0.1667, 0.4591], ["C", 0.8333, 0.5, 0.4591], ["C", 0.0, 0.8333, 0.4591], ["C", 0.0, 0.3333, 0.4591], ["Si", 0.1667, 0.6667, 0.4192], ["Si", 0.3333, 0.0, 0.4192], ["Si", 0.1667, 0.1667, 0.4192], ["Si", 0.3333, 0.5, 0.4192], ["Si", 0.5, 0.8333, 0.4192], ["Si", 0.5, 0.3333, 0.4192], ["Si", 0.6667, 0.6667, 0.4192], ["Si", 0.8333, 0.0, 0.4192], ["Si", 0.6667, 0.1667, 0.4192], ["Si", 0.8333, 0.5, 0.4192], ["Si", 0.0, 0.8333, 0.4192], ["Si", 0.0, 0.3333, 0.4192], ["C", 1.0, 0.5, 0.4061], ["C", 0.1667, 0.8333, 0.4061], ["C", 0.0, 0.0, 0.4061], ["C", 0.1667, 0.3333, 0.4061], ["C", 0.3333, 0.6667, 0.4061], ["C", 0.3333, 0.1667, 0.4061], ["C", 0.5, 0.5, 0.4061], ["C", 0.6667, 0.8333, 0.4061], ["C", 0.5, 1.0, 0.4061], ["C", 0.6667, 0.3333, 0.4061], ["C", 0.8333, 0.6667, 0.4061], ["C", 0.8333, 0.1667, 0.4061], ["Si", 1.0, 0.5, 0.3661], ["Si", 0.1667, 0.8333, 0.3661], ["Si", 0.0, 0.0, 0.3661], ["Si", 0.1667, 0.3333, 0.3661], ["Si", 0.3333, 0.6667, 0.3661], ["Si", 0.3333, 0.1667, 0.3661], ["Si", 0.5, 0.5, 0.3661], ["Si", 0.6667, 0.8333, 0.3661], ["Si", 0.5, 1.0, 0.3661], ["Si", 0.6667, 0.3333, 0.3661], ["Si", 0.8333, 0.6667, 0.3661], ["Si", 0.8333, 0.1667, 0.3661], ["C", 0.1667, 0.6667, 0.3528], ["C", 0.3333, 0.0, 0.3528], ["C", 0.1667, 0.1667, 0.3528], ["C", 0.3333, 0.5, 0.3528], ["C", 0.5, 0.8333, 0.3528], ["C", 0.5, 0.3333, 0.3528], ["C", 0.6667, 0.6667, 0.3528], ["C", 0.8333, 0.0, 0.3528], ["C", 0.6667, 0.1667, 0.3528], ["C", 0.8333, 0.5, 0.3528], ["C", 0.0, 0.8333, 0.3528], ["C", 0.0, 0.3333, 0.3528], ["H", 0.1667, 0.6667, 0.3302], ["H", 0.3333, 0.0, 0.3302], ["H", 0.1667, 0.1667, 0.3302], ["H", 0.3333, 0.5, 0.3302], ["H", 0.5, 0.8333, 0.3302], ["H", 0.5, 0.3333, 0.3302], ["H", 0.6667, 0.6667, 0.3302], ["H", 0.8333, 0.0, 0.3302], ["H", 0.6667, 0.1667, 0.3302], ["H", 0.8333, 0.5, 0.3302], ["H", 0.0, 0.8333, 0.3302], ["H", 0.0, 0.3333, 0.3302], ["Si", 0.9957, 0.4992, 0.0006], ["Si", 0.1744, 0.8378, 0.9995], ["Si", 0.0001, 0.0037, 0.9985], ["Si", 0.1665, 0.3397, 0.9998], ["Si", 0.3347, 0.6687, 0.9993], ["Si", 0.3294, 0.1694, 0.9998], ["Si", 0.4998, 0.4979, 0.0002], ["Si", 0.6657, 0.8337, 0.9985], ["Si", 0.5026, 0.0068, 0.9999], ["Si", 0.669, 0.3381, 0.0013], ["Si", 0.8401, 0.6734, 0.9991], ["Si", 0.8339, 0.1698, 0.9992], ["C", 0.1671, 0.6674, 0.0125], ["C", 0.3357, 0.0052, 0.0132], ["C", 0.1645, 0.1704, 0.0125], ["C", 0.3351, 0.5033, 0.0131], ["C", 0.501, 0.8368, 0.012], ["C", 0.4988, 0.3324, 0.0136], ["C", 0.6688, 0.6688, 0.0119], ["C", 0.8323, 0.0003, 0.012], ["C", 0.6691, 0.1704, 0.0133], ["C", 0.8339, 0.5053, 0.0138], ["C", 0.0056, 0.8394, 0.0123], ["C", 0.9993, 0.3348, 0.0134], ["Si", 0.1667, 0.6666, 0.0528], ["Si", 0.3338, 0.0012, 0.053], ["Si", 0.1659, 0.1671, 0.0528], ["Si", 0.3333, 0.5005, 0.053], ["Si", 0.5003, 0.8338, 0.0526], ["Si", 0.4994, 0.3326, 0.0532], ["Si", 0.6673, 0.6672, 0.0525], ["Si", 0.833, 0.9997, 0.0525], ["Si", 0.6671, 0.1671, 0.0531], ["Si", 0.8334, 0.5012, 0.0533], ["Si", 0.0011, 0.8345, 0.0526], ["Si", 0.9997, 0.3332, 0.0531], ["C", 0.1667, 0.5, 0.0664], ["C", 0.3333, 0.8333, 0.0664], ["C", 0.1667, 1.0, 0.0664], ["C", 0.3333, 0.3333, 0.0664], ["C", 0.5, 0.6667, 0.0664], ["C", 0.5, 0.1667, 0.0664], ["C", 0.6667, 0.5, 0.0664], ["C", 0.8333, 0.8333, 0.0664], ["C", 0.6667, 1.0, 0.0664], ["C", 0.8333, 0.3333, 0.0664], ["C", 0.0, 0.6667, 0.0664], ["C", 0.0, 0.1667, 0.0664], ["Si", 0.1667, 0.5, 0.1064], ["Si", 0.3333, 0.8333, 0.1064], ["Si", 0.1667, 1.0, 0.1064], ["Si", 0.3333, 0.3333, 0.1064], ["Si", 0.5, 0.6667, 0.1064], ["Si", 0.5, 0.1667, 0.1064], ["Si", 0.6667, 0.5, 0.1064], ["Si", 0.8333, 0.8333, 0.1064], ["Si", 0.6667, 1.0, 0.1064], ["Si", 0.8333, 0.3333, 0.1064], ["Si", 0.0, 0.6667, 0.1064], ["Si", 0.0, 0.1667, 0.1064], ["C", 0.1667, 0.6667, 0.1197], ["C", 0.3333, 0.0, 0.1197], ["C", 0.1667, 0.1667, 0.1197], ["C", 0.3333, 0.5, 0.1197], ["C", 0.5, 0.8333, 0.1197], ["C", 0.5, 0.3333, 0.1197], ["C", 0.6667, 0.6667, 0.1197], ["C", 0.8333, 0.0, 0.1197], ["C", 0.6667, 0.1667, 0.1197], ["C", 0.8333, 0.5, 0.1197], ["C", 0.0, 0.8333, 0.1197], ["C", 0.0, 0.3333, 0.1197], ["Si", 0.1667, 0.6667, 0.1595], ["Si", 0.3333, 0.0, 0.1595], ["Si", 0.1667, 0.1667, 0.1595], ["Si", 0.3333, 0.5, 0.1595], ["Si", 0.5, 0.8333, 0.1595], ["Si", 0.5, 0.3333, 0.1595], ["Si", 0.6667, 0.6667, 0.1595], ["Si", 0.8333, 0.0, 0.1595], ["Si", 0.6667, 0.1667, 0.1595], ["Si", 0.8333, 0.5, 0.1595], ["Si", 0.0, 0.8333, 0.1595], ["Si", 0.0, 0.3333, 0.1595], ["C", 1.0, 0.5, 0.1727], ["C", 0.1667, 0.8333, 0.1727], ["C", 0.0, 0.0, 0.1727], ["C", 0.1667, 0.3333, 0.1727], ["C", 0.3333, 0.6667, 0.1727], ["C", 0.3333, 0.1667, 0.1727], ["C", 0.5, 0.5, 0.1727], ["C", 0.6667, 0.8333, 0.1727], ["C", 0.5, 1.0, 0.1727], ["C", 0.6667, 0.3333, 0.1727], ["C", 0.8333, 0.6667, 0.1727], ["C", 0.8333, 0.1667, 0.1727], ["Si", 1.0, 0.5, 0.2127], ["Si", 0.1667, 0.8333, 0.2127], ["Si", 0.0, 0.0, 0.2127], ["Si", 0.1667, 0.3333, 0.2127], ["Si", 0.3333, 0.6667, 0.2127], ["Si", 0.3333, 0.1667, 0.2127], ["Si", 0.5, 0.5, 0.2127], ["Si", 0.6667, 0.8333, 0.2127], ["Si", 0.5, 1.0, 0.2127], ["Si", 0.6667, 0.3333, 0.2127], ["Si", 0.8333, 0.6667, 0.2127], ["Si", 0.8333, 0.1667, 0.2127], ["C", 0.1667, 0.6667, 0.226], ["C", 0.3333, 0.0, 0.226], ["C", 0.1667, 0.1667, 0.226], ["C", 0.3333, 0.5, 0.226], ["C", 0.5, 0.8333, 0.226], ["C", 0.5, 0.3333, 0.226], ["C", 0.6667, 0.6667, 0.226], ["C", 0.8333, 0.0, 0.226], ["C", 0.6667, 0.1667, 0.226], ["C", 0.8333, 0.5, 0.226], ["C", 0.0, 0.8333, 0.226], ["C", 0.0, 0.3333, 0.226], ["H", 0.1667, 0.6667, 0.2486], ["H", 0.3333, 0.0, 0.2486], ["H", 0.1667, 0.1667, 0.2486], ["H", 0.3333, 0.5, 0.2486], ["H", 0.5, 0.8333, 0.2486], ["H", 0.5, 0.3333, 0.2486], ["H", 0.6667, 0.6667, 0.2486], ["H", 0.8333, 0.0, 0.2486], ["H", 0.6667, 0.1667, 0.2486], ["H", 0.8333, 0.5, 0.2486], ["H", 0.0, 0.8333, 0.2486], ["H", 0.0, 0.3333, 0.2486], ["O", 0.655, 0.3137, 0.9055], ["Er", 0.1956, 0.2334, 0.9322], ["O", 0.0737, 0.1018, 0.7343], ["Er", 0.7282, 0.3721, 0.8238], ["O", 0.892, 0.7218, 0.6739], ["O", 0.4946, 0.4831, 0.9662], ["O", 0.1194, 0.6351, 0.6693], ["Er", 0.5835, 0.3427, 0.7018], ["O", 0.8803, 0.7129, 0.7884], ["O", 0.5882, 0.4137, 0.7931], ["Y", 0.3662, 0.328, 0.6471], ["O", 0.4837, 0.5389, 0.8485], ["O", 0.9548, 0.2858, 0.6631], ["O", 0.6611, 0.8295, 0.9625], ["O", 0.9794, 0.4877, 0.9663], ["O", 0.1599, 0.0544, 0.6656], ["O", 0.3827, 0.0205, 0.9077], ["Y", 0.301, 0.2327, 0.751], ["O", 0.5014, 0.5, 0.6158], ["Y", 0.852, 0.3214, 0.7577], ["Er", 0.328, 0.0216, 0.6433], ["Er", 0.0753, 0.034, 0.8627], ["O", 0.9965, 0.974, 0.6115], ["O", 0.0192, 0.423, 0.728], ["O", 0.6698, 0.3352, 0.6134], ["Y", 0.0129, 0.2428, 0.7042], ["O", 0.8628, 0.6869, 0.9644], ["Y", 0.8008, 0.7479, 0.8292], ["Y", 0.6942, 0.5841, 0.7596], ["O", 0.112, 0.3505, 0.9076], ["Er", 0.5154, 0.8438, 0.6361], ["Er", 0.1447, 0.5212, 0.937], ["O", 0.8216, 0.1471, 0.614], ["O", 0.939, 0.4496, 0.7981], ["O", 0.7833, 0.5535, 0.8477], ["Y", 0.4043, 0.3495, 0.8226], ["Er", 0.0866, 0.3431, 0.8132], ["O", 0.4741, 0.2109, 0.6659], ["O", 0.1769, 0.26, 0.8462], ["O", 0.832, 0.165, 0.9648], ["O", 0.3931, 0.101, 0.74], ["O", 0.6763, 0.824, 0.6146], ["Y", 0.6563, 0.9296, 0.7027], ["O", 0.0424, 0.652, 0.9196], ["O", 0.8001, 0.1146, 0.7339], ["O", 0.6727, 0.3454, 0.9667], ["Y", 0.145, 0.4784, 0.6448], ["O", 0.9998, 0.5039, 0.614], ["O", 0.0995, 0.7919, 0.723], ["Y", 0.53, 0.6231, 0.9339], ["Y", 0.7215, 0.2376, 0.6468], ["O", 0.2746, 0.7862, 0.7864], ["Er", 0.0175, 0.9204, 0.6989], ["O", 0.5041, 0.019, 0.9651], ["O", 0.778, 0.4058, 0.6796], ["O", 0.7679, 0.4558, 0.7369], ["Y", 0.5991, 0.4552, 0.8807], ["Y", 0.5696, 0.1042, 0.8767], ["Y", 0.9684, 0.1006, 0.6408], ["O", 0.2204, 0.5566, 0.8329], ["Er", 0.7442, 0.0304, 0.8276], ["O", 0.0471, 0.8524, 0.8365], ["Y", 0.4087, 0.8588, 0.9307], ["O", 0.4719, 0.4369, 0.7331], ["O", 0.4917, 0.0091, 0.6138], ["O", 0.6281, 0.9806, 0.9102], ["O", 0.3177, 0.173, 0.9645], ["Y", 0.8589, 0.9812, 0.7614], ["Y", 0.8216, 0.5058, 0.9353], ["O", 0.0586, 0.0251, 0.9078], ["O", 0.9978, 0.0055, 0.9631], ["O", 0.7629, 0.2182, 0.8467], ["O", 0.5893, 0.0171, 0.6678], ["Er", 0.9635, 0.5712, 0.7038], ["O", 0.436, 0.7833, 0.7229], ["O", 0.3543, 0.6447, 0.9085], ["O", 0.7437, 0.7953, 0.7344], ["O", 0.1814, 0.8449, 0.6131], ["O", 0.8883, 0.1599, 0.7917], ["O", 0.5154, 0.2623, 0.8482], ["O", 0.392, 0.3876, 0.906], ["Y", 0.0038, 0.6883, 0.6376], ["O", 0.3327, 0.1678, 0.6131], ["O", 0.5395, 0.4847, 0.6766], ["O", 0.3379, 0.669, 0.9641], ["Er", 0.2786, 0.4731, 0.8766], ["O", 0.2444, 0.3187, 0.7883], ["Y", 0.0632, 0.6953, 0.8084], ["Y", 0.4213, 0.7426, 0.8155], ["Er", 0.0494, 0.8489, 0.9368], ["O", 0.8833, 0.0124, 0.6839], ["O", 0.2438, 0.4028, 0.6802], ["Er", 0.8093, 0.0122, 0.9368], ["O", 0.5616, 0.7422, 0.6715], ["O", 0.8613, 0.9557, 0.8507], ["O", 0.1656, 0.3531, 0.965], ["O", 0.3262, 0.6592, 0.6158], ["O", 0.197, 0.8481, 0.965], ["O", 0.6667, 0.8271, 0.8008], ["O", 0.8233, 0.6565, 0.6123], ["Er", 0.3079, 0.8678, 0.7421], ["Y", 0.6834, 0.6545, 0.6469], ["O", 0.7084, 0.6183, 0.9127], ["Y", 0.4989, 0.1932, 0.9402], ["Y", 0.4288, 0.5767, 0.7036], ["O", 0.5185, 0.9276, 0.841], ["O", 0.1632, 0.3134, 0.6162]]}, "definitions": "The barrier for holes is the channel's valence edge less the insulator's, and that for electrons is the insulator's conduction edge less the channel's. By our own rule, the glass's valence edge passes over one filled level for every 20 anions, which in oxides usually puts it 0.2 to 0.7 eV under the highest, and with nitrogen can put it further. Its conduction edge passes over up to as many empty levels that are spread over fewer than ten atoms.", "run_times": ["r²SCAN and HSE06 on the channel's crystal in our DFT code (8 atoms): 8 s on 16 vCPUs (Intel Xeon).", "melt, quench and vibrations of the glass with PET-MAD, 6 runs (100 atoms): 2,174 to 2,250 s each on 4 vCPUs (AMD EPYC).", "r²SCAN relaxation of the glass in our DFT code, 6 runs (100 atoms): 109 to 441 s each on 16 vCPUs (AMD EPYC, Intel Xeon).", "levels of the glass in our DFT code, once with HSE06 and twice with dielectric-dependent PBE0, 6 runs (100 atoms): 219 to 550 s each on 16 vCPUs (AMD EPYC, Intel Xeon).", "melt and quench of the insulator on the channel with PET-MAD, 10 runs (275 atoms): 1,097 to 1,901 s each on 16 vCPUs (AMD EPYC).", "r²SCAN relaxation of the stack in our DFT code, 10 runs (371 atoms): 207 to 503 s each on 16 vCPUs (AMD EPYC, Intel Xeon)."]}